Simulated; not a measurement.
{"material": "amorphous Si₀.₆Al₀.₄O₁.₈ on Ge", "family": "amorphous insulators on silicon, germanium and other cubic channels", "design": {"channel": "Ge", "host": "Si", "guest": "Al", "share": 0.4, "nitrogen": 0}, "what": "one periodic stack of amorphous Si₀.₆Al₀.₄O₁.₈ and Ge(001), with two interfaces", "formula": "Al20Ge88O106Si30", "method": "A stack is periodic, with two abrupt interfaces on Ge(001), and has no native oxide, interlayer, hydrogen or fixed charge. The insulator has just enough extra anions to take the electrons of the faces' cut bonds. The insulator was melted and quenched between the faces by the learned potential PET-MAD, with every mass set to 25 u, under restraints that keep the channel whole, its back bonds free of anions, the anions apart and the film unpolarised. Then r²SCAN relaxed it for up to about eight steps at one k-point, with the channel's inner planes held, and lined up the two sides by the potentials at their atoms. The insulator's edges are medians over 6 cells of the glass alone, which PET-MAD quenched and r²SCAN relaxed. They are from PBE0 with 1/ε∞ of exact exchange, in one snapshot of PET-MAD's zero-point and 300 K vibrations. The channel's edges are HSE06's at r²SCAN's lattice, with the valence edge raised as spin–orbit coupling raises r²SCAN's. The code is our DFT code, but for the channel's lattice and spin–orbit shift and the glass's ε∞, which are VASP's.", "check_against_measurements": {"summary": "This method failed its check, against internal photoemission from one group on 12 channels and photoemission from seven groups on silicon. Between channels, a change in the insulator's conduction edge over the channel's valence edge was 0.68 eV off (root mean square), where 0.5 was allowed and predicting no change gives 0.70. A change of insulator was 0.69 eV off for electrons, against 0.64, and 0.87 for holes, against 0.92. Without silica, both were about twice as far off as predicting no change. Against internal photoemission, the conduction edges of insulators other than silica lay 0.5 eV too low on silicon, on average, and 0.5 eV too high on germanium. Barriers for holes were 0.7 eV too high on average, and Al₂O₃'s and HfO₂'s on silicon 0.9 to 2.3 eV too high. Nine of the alloy channels weren't compared, SiGe among them. The channel's gap, which the barrier for electrons subtracts, is unchecked, as are the density, the permittivity and the bonds.", "properties": {}}, "caveats": ["The potential feels no long-range field, and it sets where the ions near the interface end up, and so the interface's dipole. Melting eight pairs again in r²SCAN moved their mean barriers by up to 0.7 eV, and the standard errors leave that out.", "A stack has a gap if r²SCAN gives it over 0.3 eV at its one k-point. The others are averaged in, and the mean is unsound if they are the majority.", "By our own rule, a cell is partly crystallised if its cations' strongest Bragg peak is over half a perfect crystal's. Glassy ones have 0.15 to 0.4 of it, and some lie between.", "The hybrid's gaps of these glasses can miss those of real films by about 2 eV either way. Silica's is 9.9 eV against a measured 8.9 (Afanas'ev and Stesmans, 2000)."], "this_stack": {"electron_barrier_ev": 4.98, "hole_barrier_ev": 3.11, "r2scan_gap_at_one_k_point_ev": 0.513}, "mean_of_all_stacks": {"electron_barrier_ev": 4.495, "hole_barrier_ev": 3.595, "percent_with_a_gap": 70.0}, "partly_crystallised": false, "strongest_bragg_peak_of_the_cations": 0.212, "mean_atom_of_the_channel_faces": {"bonds_to_insulator_anions": 1.938, "bonds_to_insulator_cations": 0.0, "bonds_along_the_face": 0.0, "share_with_under_four_bonds": 0.062}, "largest_force_left_ev_angstrom": 0.703, "quench_ps": 13.8, "structure_from_learned_potential": {"lattice_angstrom": [[11.361, 0.0, 0.0], [0.0, 11.361, 0.0], [0.0, 0.0, 32.78]], "sites_fractional": [["Ge", 0.9924, 0.9997, 0.4339], ["Ge", 0.2805, 0.2798, 0.439], ["Ge", 0.9821, 0.4996, 0.4296], ["Ge", 0.2737, 0.7819, 0.4283], ["Ge", 0.4626, 0.0079, 0.4406], ["Ge", 0.7807, 0.2816, 0.4289], ["Ge", 0.4851, 0.494, 0.4219], ["Ge", 0.7204, 0.7274, 0.446], ["Ge", 0.1292, 0.3776, 0.3935], ["Ge", 0.3671, 0.1336, 0.3902], ["Ge", 0.1192, 0.8804, 0.389], ["Ge", 0.3723, 0.6371, 0.3841], ["Ge", 0.6289, 0.3745, 0.3861], ["Ge", 0.8742, 0.1249, 0.389], ["Ge", 0.6196, 0.8806, 0.3997], ["Ge", 0.8582, 0.6381, 0.3911], ["Ge", 0.0048, 0.2508, 0.3482], ["Ge", 0.2475, 0.0033, 0.3469], ["Ge", 0.9974, 0.7499, 0.3477], ["Ge", 0.2468, 0.5005, 0.3467], ["Ge", 0.4997, 0.2477, 0.3466], ["Ge", 0.7442, 0.9975, 0.3496], ["Ge", 0.5085, 0.7596, 0.3473], ["Ge", 0.7513, 0.5039, 0.3455], ["Ge", 0.125, 0.125, 0.3033], ["Ge", 0.375, 0.375, 0.3033], ["Ge", 0.125, 0.625, 0.3033], ["Ge", 0.375, 0.875, 0.3033], ["Ge", 0.625, 0.125, 0.3033], ["Ge", 0.875, 0.375, 0.3033], ["Ge", 0.625, 0.625, 0.3033], ["Ge", 0.875, 0.875, 0.3033], ["Ge", 0.0, 0.0, 0.2599], ["Ge", 0.25, 0.25, 0.2599], ["Ge", 0.0, 0.5, 0.2599], ["Ge", 0.25, 0.75, 0.2599], ["Ge", 0.5, 0.0, 0.2599], ["Ge", 0.75, 0.25, 0.2599], ["Ge", 0.5, 0.5, 0.2599], ["Ge", 0.75, 0.75, 0.2599], ["Ge", 0.125, 0.375, 0.2166], ["Ge", 0.375, 0.125, 0.2166], ["Ge", 0.125, 0.875, 0.2166], ["Ge", 0.375, 0.625, 0.2166], ["Ge", 0.625, 0.375, 0.2166], ["Ge", 0.875, 0.125, 0.2166], ["Ge", 0.625, 0.875, 0.2166], ["Ge", 0.875, 0.625, 0.2166], ["Ge", 0.0, 0.25, 0.1733], ["Ge", 0.25, 0.0, 0.1733], ["Ge", 0.0, 0.75, 0.1733], ["Ge", 0.25, 0.5, 0.1733], ["Ge", 0.5, 0.25, 0.1733], ["Ge", 0.75, 0.0, 0.1733], ["Ge", 0.5, 0.75, 0.1733], ["Ge", 0.75, 0.5, 0.1733], ["Ge", 0.125, 0.125, 0.13], ["Ge", 0.375, 0.375, 0.13], ["Ge", 0.125, 0.625, 0.13], ["Ge", 0.375, 0.875, 0.13], ["Ge", 0.625, 0.125, 0.13], ["Ge", 0.875, 0.375, 0.13], ["Ge", 0.625, 0.625, 0.13], ["Ge", 0.875, 0.875, 0.13], ["Ge", 0.0014, 0.0049, 0.0849], ["Ge", 0.2592, 0.2413, 0.0867], ["Ge", 0.0111, 0.4893, 0.0866], ["Ge", 0.2513, 0.7508, 0.0859], ["Ge", 0.5068, 0.991, 0.0858], ["Ge", 0.7555, 0.2535, 0.0849], ["Ge", 0.4968, 0.5088, 0.0861], ["Ge", 0.762, 0.7338, 0.0883], ["Ge", 0.1383, 0.3663, 0.0426], ["Ge", 0.3874, 0.1189, 0.0421], ["Ge", 0.1318, 0.8772, 0.0436], ["Ge", 0.3788, 0.6391, 0.0398], ["Ge", 0.6402, 0.398, 0.0461], ["Ge", 0.8945, 0.1444, 0.0387], ["Ge", 0.6437, 0.8623, 0.0469], ["Ge", 0.896, 0.617, 0.0437], ["Ge", 0.0596, 0.2293, 0.9899], ["Ge", 0.2484, 0.0045, 0.9989], ["Ge", 0.9882, 0.7712, 0.0022], ["Ge", 0.2744, 0.4837, 0.0004], ["Ge", 0.4997, 0.2783, 0.0095], ["Ge", 0.7782, 0.9881, 0.0095], ["Ge", 0.5375, 0.7332, 0.9965], ["Ge", 0.793, 0.4808, 0.9967], ["Si", 0.7692, 0.7893, 0.6702], ["O", 0.1534, 0.1783, 0.5679], ["O", 0.9299, 0.9256, 0.4744], ["Si", 0.694, 0.3046, 0.5168], ["O", 0.7253, 0.2318, 0.4746], ["O", 0.0463, 0.8561, 0.6692], ["O", 0.815, 0.6713, 0.6892], ["Si", 0.1233, 0.6471, 0.4989], ["O", 0.059, 0.3548, 0.7606], ["O", 0.5562, 0.2521, 0.96], ["O", 0.4474, 0.8634, 0.6139], ["Si", 0.4257, 0.3693, 0.5914], ["O", 0.9278, 0.5076, 0.8096], ["O", 0.8651, 0.0466, 0.7537], ["O", 0.4373, 0.0721, 0.7118], ["Si", 0.6339, 0.6682, 0.8399], ["O", 0.6354, 0.0195, 0.7598], ["Si", 0.2905, 0.7576, 0.7637], ["Si", 0.6347, 0.1465, 0.8751], ["O", 0.0927, 0.11, 0.449], ["Si", 0.3309, 0.5741, 0.9124], ["Al", 0.4645, 0.3263, 0.9168], ["O", 0.4962, 0.4521, 0.7483], ["Si", 0.7495, 0.0144, 0.7295], ["Si", 0.3164, 0.5976, 0.6353], ["O", 0.0827, 0.3098, 0.9439], ["O", 0.6343, 0.6283, 0.8876], ["O", 0.4819, 0.0055, 0.8204], ["O", 0.7671, 0.8083, 0.9225], ["O", 0.7868, 0.481, 0.6033], ["O", 0.5762, 0.5975, 0.4548], ["O", 0.5207, 0.2256, 0.8814], ["O", 0.669, 0.133, 0.8279], ["Al", 0.9749, 0.9437, 0.633], ["O", 0.5424, 0.2823, 0.7044], ["O", 0.5625, 0.4094, 0.5929], ["O", 0.9742, 0.259, 0.6114], ["O", 0.0375, 0.9624, 0.8151], ["Si", 0.5199, 0.9914, 0.5971], ["O", 0.779, 0.5733, 0.9493], ["O", 0.5692, 0.6044, 0.968], ["Al", 0.5511, 0.1388, 0.6828], ["Si", 0.5004, 0.7796, 0.6522], ["O", 0.7479, 0.4545, 0.7348], ["O", 0.3784, 0.6487, 0.7698], ["O", 0.4722, 0.1058, 0.4803], ["O", 0.5535, 0.581, 0.8139], ["Si", 0.1993, 0.3529, 0.9185], ["Si", 0.1309, 0.0384, 0.5777], ["O", 0.2023, 0.565, 0.5293], ["O", 0.1181, 0.1204, 0.7485], ["O", 0.6948, 0.0227, 0.9667], ["Al", 0.785, 0.9231, 0.5897], ["O", 0.9759, 0.7364, 0.8087], ["Si", 0.8995, 0.6334, 0.8305], ["O", 0.1132, 0.0176, 0.5208], ["O", 0.3955, 0.388, 0.9958], ["O", 0.138, 0.2714, 0.6742], ["Si", 0.4454, 0.5327, 0.7866], ["O", 0.7623, 0.8898, 0.7054], ["O", 0.615, 0.2129, 0.5401], ["Si", 0.0368, 0.1953, 0.649], ["Si", 0.0699, 0.8356, 0.7974], ["O", 0.2958, 0.3096, 0.7237], ["O", 0.3736, 0.3175, 0.6331], ["O", 0.9324, 0.1706, 0.6807], ["Si", 0.5714, 0.5569, 0.505], ["O", 0.3696, 0.884, 0.4523], ["Si", 0.3768, 0.9455, 0.7145], ["Al", 0.4705, 0.1664, 0.5318], ["Al", 0.0347, 0.2854, 0.5627], ["O", 0.234, 0.4953, 0.9442], ["O", 0.8093, 0.3484, 0.5404], ["O", 0.0048, 0.436, 0.5644], ["O", 0.7142, 0.2779, 0.6362], ["O", 0.2424, 0.2221, 0.4872], ["O", 0.0592, 0.8823, 0.7474], ["O", 0.0629, 0.7583, 0.519], ["O", 0.3513, 0.6998, 0.9366], ["O", 0.8878, 0.8875, 0.9939], ["O", 0.2446, 0.9488, 0.6949], ["Al", 0.4377, 0.2985, 0.7452], ["O", 0.816, 0.3379, 0.9757], ["Al", 0.847, 0.556, 0.7196], ["O", 0.6037, 0.9943, 0.8879], ["O", 0.213, 0.7395, 0.7217], ["O", 0.8555, 0.5869, 0.5365], ["O", 0.3043, 0.9228, 0.9569], ["O", 0.4906, 0.2057, 0.7819], ["O", 0.5802, 0.8009, 0.8407], ["Al", 0.7067, 0.2859, 0.9415], ["O", 0.2757, 0.6024, 0.8697], ["O", 0.2018, 0.7829, 0.8017], ["O", 0.3511, 0.5151, 0.5896], ["Al", 0.0109, 0.0337, 0.7676], ["O", 0.6302, 0.6638, 0.5289], ["O", 0.1465, 0.1039, 0.9773], ["O", 0.176, 0.3883, 0.8727], ["O", 0.5241, 0.8397, 0.9515], ["O", 0.3626, 0.8819, 0.759], ["O", 0.3541, 0.7316, 0.5509], ["O", 0.8354, 0.8463, 0.5441], ["O", 0.6397, 0.7721, 0.6496], ["O", 0.7622, 0.6689, 0.8204], ["O", 0.3172, 0.2801, 0.9262], ["Al", 0.6666, 0.914, 0.931], ["O", 0.2231, 0.6872, 0.4654], ["O", 0.2612, 0.5044, 0.6654], ["Si", 0.1391, 0.8548, 0.7051], ["Al", 0.8025, 0.1627, 0.6515], ["Si", 0.8677, 0.4662, 0.5619], ["Al", 0.143, 0.2589, 0.7331], ["Si", 0.3333, 0.595, 0.5448], ["O", 0.2362, 0.9505, 0.5864], ["O", 0.4405, 0.4844, 0.9119], ["Si", 0.3876, 0.8371, 0.9309], ["O", 0.6397, 0.9354, 0.5807], ["O", 0.7066, 0.1066, 0.6929], ["O", 0.2421, 0.7094, 0.6215], ["O", 0.9148, 0.6346, 0.8788], ["O", 0.434, 0.5415, 0.5155], ["Si", 0.5677, 0.0956, 0.7944], ["O", 0.4425, 0.0443, 0.5616], ["Si", 0.6765, 0.4109, 0.6244], ["O", 0.9969, 0.7087, 0.9545], ["O", 0.4444, 0.6497, 0.6488], ["O", 0.0316, 0.5623, 0.4746], ["O", 0.7407, 0.1841, 0.9045], ["Al", 0.6177, 0.4219, 0.7115], ["O", 0.8418, 0.0415, 0.6198], ["O", 0.8468, 0.8311, 0.6301], ["O", 0.6442, 0.4137, 0.9205], ["O", 0.3973, 0.2947, 0.5517], ["Al", 0.3045, 0.8201, 0.5905], ["O", 0.0857, 0.067, 0.6313], ["O", 0.1486, 0.5387, 0.7971], ["Al", 0.2337, 0.4878, 0.8361], ["O", 0.4611, 0.849, 0.6919], ["Al", 0.9907, 0.8924, 0.5249], ["O", 0.631, 0.4812, 0.6636], ["Al", 0.7757, 0.7103, 0.5305], ["Si", 0.0339, 0.4872, 0.7751], ["Si", 0.1169, 0.149, 0.4978], ["O", 0.01, 0.9444, 0.5779], ["Al", 0.2739, 0.3533, 0.6709], ["O", 0.537, 0.0768, 0.6351], ["Al", 0.8704, 0.6964, 0.9236], ["O", 0.0132, 0.2354, 0.5118], ["Si", 0.6418, 0.5528, 0.9282], ["O", 0.9888, 0.5597, 0.7354], ["O", 0.3908, 0.3913, 0.4476], ["Si", 0.5127, 0.9161, 0.8557], ["O", 0.3639, 0.4423, 0.811], ["O", 0.874, 0.397, 0.4448], ["O", 0.4021, 0.88, 0.8846], ["O", 0.6288, 0.4283, 0.503]]}, "structure_after_r2scan": {"lattice_angstrom": [[11.361, 0.0, 0.0], [0.0, 11.361, 0.0], [0.0, 0.0, 32.78]], "sites_fractional": [["Ge", 0.9792, 0.9851, 0.4323], ["Ge", 0.2656, 0.2633, 0.4398], ["Ge", 0.9755, 0.4901, 0.4297], ["Ge", 0.2677, 0.7703, 0.4295], ["Ge", 0.4558, 0.9987, 0.4422], ["Ge", 0.7709, 0.2741, 0.4298], ["Ge", 0.4703, 0.4796, 0.4238], ["Ge", 0.7656, 0.767, 0.4492], ["Ge", 0.1234, 0.3704, 0.3926], ["Ge", 0.3639, 0.1265, 0.3897], ["Ge", 0.1171, 0.8738, 0.3888], ["Ge", 0.3683, 0.6289, 0.3846], ["Ge", 0.6213, 0.3712, 0.387], ["Ge", 0.8677, 0.1211, 0.3888], ["Ge", 0.6237, 0.8802, 0.3994], ["Ge", 0.8623, 0.641, 0.3914], ["Ge", 0.0002, 0.2463, 0.3482], ["Ge", 0.2444, 0.9988, 0.3469], ["Ge", 0.9975, 0.7465, 0.3464], ["Ge", 0.2429, 0.496, 0.3465], ["Ge", 0.4963, 0.2444, 0.3465], ["Ge", 0.7405, 0.9963, 0.3483], ["Ge", 0.5065, 0.7551, 0.3488], ["Ge", 0.7481, 0.5035, 0.3475], ["Ge", 0.125, 0.125, 0.3033], ["Ge", 0.375, 0.375, 0.3033], ["Ge", 0.125, 0.625, 0.3033], ["Ge", 0.375, 0.875, 0.3033], ["Ge", 0.625, 0.125, 0.3033], ["Ge", 0.875, 0.375, 0.3033], ["Ge", 0.625, 0.625, 0.3033], ["Ge", 0.875, 0.875, 0.3033], ["Ge", 0.0, 0.0, 0.2599], ["Ge", 0.25, 0.25, 0.2599], ["Ge", 0.0, 0.5, 0.2599], ["Ge", 0.25, 0.75, 0.2599], ["Ge", 0.5, 0.0, 0.2599], ["Ge", 0.75, 0.25, 0.2599], ["Ge", 0.5, 0.5, 0.2599], ["Ge", 0.75, 0.75, 0.2599], ["Ge", 0.125, 0.375, 0.2166], ["Ge", 0.375, 0.125, 0.2166], ["Ge", 0.125, 0.875, 0.2166], ["Ge", 0.375, 0.625, 0.2166], ["Ge", 0.625, 0.375, 0.2166], ["Ge", 0.875, 0.125, 0.2166], ["Ge", 0.625, 0.875, 0.2166], ["Ge", 0.875, 0.625, 0.2166], ["Ge", 0.0, 0.25, 0.1733], ["Ge", 0.25, 0.0, 0.1733], ["Ge", 0.0, 0.75, 0.1733], ["Ge", 0.25, 0.5, 0.1733], ["Ge", 0.5, 0.25, 0.1733], ["Ge", 0.75, 0.0, 0.1733], ["Ge", 0.5, 0.75, 0.1733], ["Ge", 0.75, 0.5, 0.1733], ["Ge", 0.125, 0.125, 0.13], ["Ge", 0.375, 0.375, 0.13], ["Ge", 0.125, 0.625, 0.13], ["Ge", 0.375, 0.875, 0.13], ["Ge", 0.625, 0.125, 0.13], ["Ge", 0.875, 0.375, 0.13], ["Ge", 0.625, 0.625, 0.13], ["Ge", 0.875, 0.875, 0.13], ["Ge", 0.9997, 0.0032, 0.0848], ["Ge", 0.2567, 0.2425, 0.0876], ["Ge", 0.0067, 0.4936, 0.0864], ["Ge", 0.2484, 0.7515, 0.0865], ["Ge", 0.5055, 0.991, 0.0863], ["Ge", 0.7545, 0.2536, 0.0858], ["Ge", 0.4963, 0.5082, 0.0864], ["Ge", 0.7585, 0.7345, 0.088], ["Ge", 0.1357, 0.3684, 0.0439], ["Ge", 0.3777, 0.1132, 0.0435], ["Ge", 0.1205, 0.8671, 0.0427], ["Ge", 0.3749, 0.6389, 0.0407], ["Ge", 0.6319, 0.3893, 0.0463], ["Ge", 0.8868, 0.1417, 0.0391], ["Ge", 0.641, 0.8635, 0.0463], ["Ge", 0.8814, 0.6105, 0.042], ["Ge", 0.052, 0.2315, 0.9938], ["Ge", 0.2351, 0.0021, 0.0015], ["Ge", 0.9727, 0.7629, 0.0001], ["Ge", 0.2792, 0.478, 0.0026], ["Ge", 0.4924, 0.2668, 0.0115], ["Ge", 0.777, 0.9847, 0.0079], ["Ge", 0.528, 0.7366, 0.9978], ["Ge", 0.7712, 0.4724, 0.9948], ["Si", 0.7481, 0.7737, 0.6703], ["O", 0.1279, 0.1539, 0.5573], ["O", 0.8998, 0.8918, 0.4676], ["Si", 0.6825, 0.2901, 0.5176], ["O", 0.7185, 0.2195, 0.4753], ["O", 0.0274, 0.8464, 0.6687], ["O", 0.7955, 0.6562, 0.6895], ["Si", 0.1112, 0.6323, 0.4995], ["O", 0.041, 0.3424, 0.7607], ["O", 0.5458, 0.2264, 0.9627], ["O", 0.4261, 0.8495, 0.6144], ["Si", 0.4103, 0.3566, 0.5921], ["O", 0.9066, 0.4942, 0.8102], ["O", 0.8473, 0.0331, 0.7525], ["O", 0.4187, 0.0587, 0.7125], ["Si", 0.6149, 0.655, 0.8395], ["O", 0.6174, 0.0071, 0.7598], ["Si", 0.2696, 0.7439, 0.7629], ["Si", 0.6211, 0.138, 0.8745], ["O", 0.0778, 0.0894, 0.451], ["Si", 0.3202, 0.5794, 0.9147], ["Al", 0.4623, 0.3146, 0.9201], ["O", 0.4774, 0.4375, 0.7486], ["Si", 0.7306, 0.9997, 0.7292], ["Si", 0.2949, 0.5834, 0.6355], ["O", 0.0775, 0.3126, 0.9482], ["O", 0.6244, 0.6109, 0.8867], ["O", 0.4668, 0.9931, 0.8204], ["O", 0.7423, 0.7935, 0.9292], ["O", 0.7704, 0.4699, 0.6036], ["O", 0.5475, 0.5775, 0.4568], ["O", 0.5056, 0.2139, 0.8826], ["O", 0.6517, 0.1242, 0.8271], ["Al", 0.9544, 0.9303, 0.6328], ["O", 0.5253, 0.2674, 0.7045], ["O", 0.5471, 0.396, 0.5932], ["O", 0.968, 0.2468, 0.608], ["O", 0.017, 0.9489, 0.8143], ["Si", 0.5008, 0.9754, 0.5977], ["O", 0.7504, 0.5528, 0.9476], ["O", 0.5555, 0.6076, 0.9705], ["Al", 0.5322, 0.1232, 0.6834], ["Si", 0.4796, 0.7656, 0.6528], ["O", 0.7305, 0.4397, 0.7353], ["O", 0.357, 0.6343, 0.7689], ["O", 0.4585, 0.0978, 0.4814], ["O", 0.5317, 0.5698, 0.8139], ["Si", 0.1905, 0.3542, 0.921], ["Si", 0.1056, 0.015, 0.5744], ["O", 0.1889, 0.5518, 0.5302], ["O", 0.0997, 0.1081, 0.7482], ["O", 0.6921, 0.0207, 0.9655], ["Al", 0.7645, 0.9086, 0.5897], ["O", 0.9539, 0.7234, 0.8071], ["Si", 0.877, 0.6221, 0.8295], ["O", 0.0729, 0.9932, 0.5185], ["O", 0.4018, 0.3864, 0.9945], ["O", 0.1213, 0.255, 0.6734], ["Si", 0.4252, 0.5196, 0.7864], ["O", 0.7408, 0.8744, 0.7055], ["O", 0.6047, 0.1972, 0.541], ["Si", 0.0229, 0.1812, 0.6463], ["Si", 0.0491, 0.822, 0.7965], ["O", 0.2771, 0.2966, 0.7236], ["O", 0.3579, 0.3035, 0.6336], ["O", 0.9177, 0.1526, 0.6772], ["Si", 0.5535, 0.5387, 0.5054], ["O", 0.3608, 0.8766, 0.4524], ["Si", 0.3579, 0.9322, 0.7147], ["Al", 0.4589, 0.1542, 0.5337], ["Al", 0.008, 0.2763, 0.558], ["O", 0.2312, 0.4947, 0.9463], ["O", 0.798, 0.3342, 0.5417], ["O", 0.9895, 0.4279, 0.5632], ["O", 0.7015, 0.2654, 0.6357], ["O", 0.2246, 0.2061, 0.4872], ["O", 0.0407, 0.8698, 0.7465], ["O", 0.0424, 0.7407, 0.5182], ["O", 0.3317, 0.7052, 0.9388], ["O", 0.8984, 0.8981, 0.9931], ["O", 0.2267, 0.9356, 0.6942], ["Al", 0.4192, 0.2843, 0.7447], ["O", 0.8006, 0.3266, 0.9766], ["Al", 0.8284, 0.5424, 0.7204], ["O", 0.5922, 0.9855, 0.8876], ["O", 0.1932, 0.7262, 0.7206], ["O", 0.8359, 0.5749, 0.5363], ["O", 0.2892, 0.9295, 0.9575], ["O", 0.471, 0.1937, 0.7822], ["O", 0.5615, 0.7879, 0.8429], ["Al", 0.6936, 0.269, 0.9431], ["O", 0.2665, 0.5946, 0.8712], ["O", 0.1803, 0.7677, 0.8009], ["O", 0.3348, 0.5004, 0.5908], ["Al", 0.9928, 0.0207, 0.7668], ["O", 0.6092, 0.6482, 0.5293], ["O", 0.137, 0.1064, 0.9814], ["O", 0.1599, 0.3862, 0.8757], ["O", 0.5072, 0.8446, 0.9541], ["O", 0.3419, 0.8681, 0.7589], ["O", 0.3427, 0.7155, 0.5504], ["O", 0.8126, 0.8324, 0.5429], ["O", 0.6188, 0.7554, 0.6497], ["O", 0.7408, 0.6578, 0.8181], ["O", 0.3117, 0.286, 0.9275], ["Al", 0.6523, 0.9099, 0.932], ["O", 0.209, 0.676, 0.4656], ["O", 0.2378, 0.4895, 0.6648], ["Si", 0.1206, 0.8426, 0.7044], ["Al", 0.7826, 0.1461, 0.6512], ["Si", 0.8516, 0.4564, 0.5625], ["Al", 0.1242, 0.2464, 0.7327], ["Si", 0.3203, 0.5785, 0.546], ["O", 0.2153, 0.9313, 0.581], ["O", 0.4424, 0.5023, 0.9163], ["Si", 0.3717, 0.8413, 0.9327], ["O", 0.6194, 0.9181, 0.5807], ["O", 0.6886, 0.0918, 0.6924], ["O", 0.2217, 0.6938, 0.6195], ["O", 0.8893, 0.6274, 0.8779], ["O", 0.4185, 0.5165, 0.5185], ["Si", 0.5501, 0.0845, 0.7941], ["O", 0.4252, 0.0312, 0.5622], ["Si", 0.6607, 0.398, 0.6247], ["O", 0.9684, 0.6914, 0.954], ["O", 0.421, 0.6366, 0.6503], ["O", 0.0227, 0.5424, 0.4761], ["O", 0.7277, 0.1777, 0.9031], ["Al", 0.6003, 0.4072, 0.712], ["O", 0.8228, 0.0283, 0.6183], ["O", 0.8253, 0.8176, 0.6303], ["O", 0.6121, 0.3946, 0.9251], ["O", 0.3829, 0.2799, 0.5527], ["Al", 0.2872, 0.8038, 0.5891], ["O", 0.0704, 0.0536, 0.6265], ["O", 0.1271, 0.5256, 0.7993], ["Al", 0.2172, 0.4811, 0.8377], ["O", 0.4441, 0.8368, 0.6925], ["Al", 0.9647, 0.8696, 0.5252], ["O", 0.6132, 0.4666, 0.664], ["Al", 0.7515, 0.6948, 0.532], ["Si", 0.0141, 0.4739, 0.7761], ["Si", 0.0973, 0.1338, 0.501], ["O", 0.9872, 0.9201, 0.5782], ["Al", 0.2562, 0.3394, 0.6708], ["O", 0.5196, 0.0601, 0.6358], ["Al", 0.839, 0.6765, 0.9238], ["O", 0.9903, 0.2264, 0.5071], ["Si", 0.5955, 0.5384, 0.9275], ["O", 0.9695, 0.5478, 0.7367], ["O", 0.375, 0.3744, 0.447], ["Si", 0.4989, 0.9069, 0.8563], ["O", 0.3447, 0.4323, 0.8124], ["O", 0.8626, 0.3923, 0.4427], ["O", 0.3883, 0.878, 0.886], ["O", 0.6165, 0.4117, 0.5036]]}, "definitions": "The barrier for holes is the channel's valence edge less the insulator's, and that for electrons is the insulator's conduction edge less the channel's. By our own rule, the glass's valence edge passes over one filled level for every 20 anions, which in oxides usually puts it 0.2 to 0.7 eV under the highest, and with nitrogen can put it further. Its conduction edge passes over up to as many empty levels that are spread over fewer than ten atoms.", "run_times": ["r²SCAN and HSE06 on the channel's crystal in our DFT code (8 atoms): 44 s on 16 vCPUs (Intel Xeon).", "melt, quench and vibrations of the glass with PET-MAD, 6 runs (112 atoms): 2,626 to 3,510 s each on 4 vCPUs (AMD EPYC).", "r²SCAN relaxation of the glass in our DFT code, 6 runs (112 atoms): 91 to 248 s each on 16 vCPUs (AMD EPYC, Intel Xeon).", "levels of the glass in our DFT code, once with HSE06 and twice with dielectric-dependent PBE0, 6 runs (112 atoms): 170 to 353 s each on 16 vCPUs (AMD EPYC, Intel Xeon).", "melt and quench of the insulator on the channel with PET-MAD, 10 runs (244 atoms): 674 to 1,602 s each on 16 vCPUs (AMD EPYC, Intel Xeon).", "r²SCAN relaxation of the stack in our DFT code, 10 runs (244 atoms): 196 to 440 s each on 16 vCPUs (AMD EPYC, Intel Xeon)."]}